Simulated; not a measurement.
{"formula": "LaRh2In2", "space_group": "P4/nmm", "property": "plasma frequency and Fermi velocity", "method": {"name": "r²SCAN", "program": "The DFT code and BoltzTraP2 26.3.1", "known_error": "In our tests on 28 metals, its plasma frequencies missed the measured ones by 13% in the median and were mostly too high, most of all in the magnets Fe and FeSn, at 1.7 and 2.6 times the measured."}, "notes": ["BoltzTraP2 interpolated the bands from 228 irreducible k-points. The sums over the Fermi surface are at 300 K, without spin–orbit coupling. The plasma frequency is Drude's, unscreened. All electrons are taken to have one mean free path λ, which isn't calculated. Correlations that make electrons heavier are left out."], "values": {"plasma_frequency_eV": 3.64, "rms_fermi_velocity_1e5_m_per_s": 4.73, "resistivity_times_mean_free_path_1e-16_ohm_m2": 18.4, "lowest_plasma_frequency_eV": 2.8, "highest_plasma_frequency_eV": 3.99, "resistivity_times_mean_free_path_along_best_axis_1e-16_ohm_m2": 15.2, "resistivity_times_mean_free_path_along_worst_axis_1e-16_ohm_m2": 31.5}, "structure": {"origin_choice": 2, "cell": {"a": 4.574, "c": 10.568}, "sites": [["La", "2c", 0.25, 0.25, 0.2302], ["Rh", "2a", 0.75, 0.25, 0], ["Rh", "2c", 0.25, 0.25, 0.6303], ["In", "2b", 0.75, 0.25, 0.5], ["In", "2c", 0.25, 0.25, 0.8756]], "relaxed_in": "r²SCAN", "starting_structure": "a calculated one from the Alexandria database"}, "ground_state": {"method": "r²SCAN", "program": "dft", "energy_above_hull_meV_per_atom": 83, "magnetic_order": "none"}, "notes_on_the_results": {"notes": ["The plasma frequency is 3.99 eV in the ab plane and 2.80 along c, with a root mean square of 3.64. On their own k-mesh, these sums have 0.50 states per eV and atom at the Fermi level.", "The resistivity times λ is 15.2 × 10⁻¹⁶ Ω m² in the ab plane and 31.5 along c, with a harmonic mean of 18.4."]}, "run_times": {"this_property": ["r²SCAN single point with band energies (10 atoms, 196 k-points, bands at 40 k-points): 21 s on 4 vCPUs (AMD EPYC).", "r²SCAN single point with band energies, 4 runs (10 atoms, 196 k-points): from 11 s (bands at 105 k-points) to 19 s (bands at 320 k-points) on 16 vCPUs (AMD EPYC), summing to 56 s.", "BoltzTraP2, band interpolation and Boltzmann transport, 3 runs (10 atoms, 10 bands): from 3 s (40 irreducible k-points) to 5 s (228 irreducible k-points) on 4 vCPUs (AMD EPYC), summing to 12 s.", "Together these used 17 vCPU-minutes."]}}